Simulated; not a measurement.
{"formula": "AgGe3Te4", "space_group": "Imm2", "property": "electric field gradients and quadrupole couplings", "method": {"name": "r²SCAN+rVV10", "program": "dft", "known_error": "In our tests on 74 crystals, 83 quadrupole couplings of various elements lay typically 10% from the measured ones, and within 25% four times in five, though small ones can be far off."}, "notes": ["The gradients are for atoms at rest. Vzz is the tensor's principal value of largest size. A coupling is the size of eQVzz/h, for the isotope's tabulated quadrupole moment Q (Stone, IAEA, INDC(NDS)-0833, 2021). A site's number counts its element's sites in the structure's order.", "Spin–orbit coupling is left out, which can move the gradients at and beside Te. In our tests it moved some heavy elements' by next to nothing, and Bi's in Bi₂Se₃ by over half."], "caution": "Some of these results are doubtful; see the notes after them.", "structure": {"cell": {"a": 5.854, "b": 11.813, "c": 5.937}, "sites": [["Ag", "2a", 0, 0, 0], ["Ge", "2b", 0, 0.5, 0.0156], ["Ge", "4d", 0, 0.2499, 0.5138], ["Te", "2a", 0, 0, 0.4913], ["Te", "2b", 0, 0.5, 0.4812], ["Te", "4d", 0, 0.2525, 0.9787]], "relaxed_in": "r²SCAN+rVV10", "starting_structure": "a calculated one from the Alexandria database"}, "values": {"sites": {"Ag": {"Vzz_1e21_V_per_m2": null}, "Ge1": {"Vzz_1e21_V_per_m2": -1.45, "asymmetry": 0.43, "Vzz_axis": "along c (towards a neighbouring Te)", "isotope": "73Ge", "quadrupole_coupling_size_MHz": 6.89, "highest_NQR_line_MHz": 1.13}, "Ge2": {"Vzz_1e21_V_per_m2": -1.69, "asymmetry": 0.28, "Vzz_axis": "along c (towards a neighbouring Te)", "isotope": "73Ge", "quadrupole_coupling_size_MHz": 7.99, "highest_NQR_line_MHz": 1.32}, "Te1": {"Vzz_1e21_V_per_m2": -10.3, "asymmetry": 0.22}, "Te2": {"Vzz_1e21_V_per_m2": -9.33, "asymmetry": 0.28}, "Te3": {"Vzz_1e21_V_per_m2": -7.98, "asymmetry": 0.08}}}, "ground_state": {"method": "r²SCAN+rVV10", "program": "dft", "energy_above_hull_meV_per_atom": 32, "magnetic_order": "none"}, "notes_on_the_results": {"notes": ["In 10²¹ V/m², Vzz comes out as +1.15 (asymmetry 0.60) at Ag. That isn't given as a value, since it changes much with the k-points.", "At Ge2, a coarser mesh of k-points changes the gradient by 5%.", "By Löwdin's projections, Ge1's p orbital along the axis of Vzz holds 0.77 electrons, and the two across it 0.76 each on average; Ge2's p orbital along the axis of Vzz holds 0.76 electrons, and the two across it 0.75 each on average. These counts move charge from anions to cations, so they compare only between sites with like neighbours, and to about 0.03 electron. In our tests an imbalance of under 0.2 electron followed the gradient poorly.", "At Te1, Te2 and Te3, a coarser mesh of k-points may change the gradient by up to a quarter, or by 0.04 × 10²¹ V/m² where it is small.", "The remaining notes are on the crystal's structure and ground state.", "Another structure of this formula, one from Alexandria in space group Pm, lies 5 meV per atom below the crystal."]}, "run_times": {"this_property": ["r²SCAN+rVV10 single point with electric field gradients, 2 runs (8 atoms): 23 s (972 k-points) and 49 s (2,000 k-points) on 16 vCPUs (AMD EPYC).", "r²SCAN+rVV10 single point (8 atoms, 432 k-points): 42 s on 4 vCPUs (AMD EPYC).", "Together these used 22 vCPU-minutes."]}}